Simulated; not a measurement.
{"formula": "Tl3AsS3", "space_group": "R3m", "property": "phonon spectrum", "method": {"name": "harmonic phonons by finite displacements in r²SCAN+rVV10", "program": "The DFT code for the forces and phonopy 4.13 for the dynamical matrices, with our own scripts for the force constants, their interpolation and the sums", "known_error": "In our tests of r²SCAN on insulators without moments, the highest optical frequency at Γ, without any longitudinal shift, was typically 1.3% from the measured one (91 crystals) and the entropy at 298 K 1.2% (62), with nine in ten within about 6 and 4%, but one soft polar mode was 30% too low. Those tests had phonopy's usual interpolation, and not this one, which hasn't been tested against measurement. It's least sure for the softest sound waves, which it can make too stiff or too soft, and so for the displacements, above all in layers, chains or molecules."}, "notes": ["The force constants are from frozen waves at 4 distinct wavevectors, on a superlattice that is at least 11 Å across.", "The LO–TO splitting is from Born charges and ε∞ found by perturbation theory with r²SCAN.", "The optical frequencies at Γ are without the shift of the longitudinal modes.", "The sums over the modes are given whether or not the crystal survives to each temperature, and leave out anharmonicity and thermal expansion.", "An instability between the calculated wavevectors could be missed, as could a weak one to a uniform strain.", "The Debye temperature is that of a Debye spectrum with the same mean frequency, and can lie far from the usual one, which rests on the sound waves.", "Wavevectors q are in the reciprocal axes of the conventional cell. After ≡ comes the shortest equivalent one.", "The vibrations are calculated without spin–orbit coupling, which can shift them with such heavy atoms.", "The remaining notes are on the crystal's structure and ground state.", "Without spin–orbit coupling, a narrow gap in r²SCAN+rVV10 of a compound of Sb, Te, Hg or Tl can be too wide as well as too narrow."], "structure": {"cell": {"a": 9.561, "c": 7.005}, "sites": [["Tl", "9b", 0.1289, 0.8711, 0], ["As", "3a", 0, 0, 0.575], ["S", "9b", 0.1227, 0.8773, 0.4344]], "relaxed_in": "r²SCAN+rVV10", "starting_structure": "a measured one from the Crystallography Open Database"}, "values": {"has_imaginary_modes": false, "highest_frequency_cm-1": 364, "optical_frequencies_at_gamma_cm-1": [29, 29, 41, 45, 45, 52, 74, 74, 92, 110, 110, 121, 196, 196, 214, 321, 321, 355], "highest_longitudinal_frequency_at_gamma_cm-1": 360, "frequencies_at_zone_boundary_cm-1": {"q = (0, 0, 3/2) ≡ (0, 1, 1/2)": [16, 16, 18, 38, 38, 46, 51, 51, 64, 91, 91, 115, 136, 136, 143, 196, 196, 206, 319, 319, 364], "q = (0, 1/2, 1) ≡ (1/2, 1/2, 0)": [19, 30, 32, 38, 40, 42, 46, 48, 63, 81, 89, 103, 118, 123, 145, 196, 202, 210, 320, 330, 360], "q = (1/2, 0, 1/2)": [21, 25, 28, 32, 40, 41, 48, 49, 56, 75, 81, 110, 123, 139, 142, 195, 204, 216, 322, 326, 360]}, "dispersion_cm-1": {"(ζ, 0, 0)": {"ζ = 0": [0, 0, 0, 29, 30, 41, 45, 47, 52, 74, 92, 92, 110, 112, 121, 196, 214, 221, 321, 343, 355], "ζ = 3/8*": [16, 19, 29, 33, 37, 41, 45, 46, 53, 79, 87, 98, 114, 118, 132, 195, 210, 215, 321, 336, 359], "ζ = 3/4*": [24, 27, 32, 37, 38, 39, 51, 52, 61, 83, 85, 102, 121, 123, 141, 199, 204, 207, 321, 328, 360], "ζ = 9/8*": [25, 29, 30, 37, 37, 39, 51, 53, 65, 84, 86, 102, 123, 123, 142, 200, 202, 207, 322, 326, 360], "ζ = 3/2": [19, 30, 32, 38, 40, 42, 46, 48, 63, 81, 89, 103, 118, 123, 145, 196, 202, 210, 320, 330, 360]}, "(ζ, ζ, 0)": {"ζ = 0": [0, 0, 0, 29, 30, 41, 45, 47, 52, 74, 92, 92, 110, 112, 121, 196, 214, 221, 321, 343, 355], "ζ = 1/6*": [13, 16, 25, 32, 33, 43, 43, 46, 52, 77, 89, 96, 113, 116, 128, 195, 211, 218, 321, 338, 358], "ζ = 1/4*": [17, 22, 30, 34, 37, 43, 44, 48, 52, 79, 88, 99, 115, 119, 135, 195, 209, 214, 321, 335, 360], "ζ = 1/3*": [18, 27, 32, 36, 37, 43, 46, 50, 55, 80, 89, 101, 117, 121, 141, 195, 207, 210, 320, 332, 360], "ζ = 1/2": [19, 30, 32, 38, 40, 42, 46, 48, 63, 81, 89, 103, 118, 123, 145, 196, 202, 210, 320, 330, 360]}, "(0, 0, ζ)": {"ζ = 0": [0, 0, 0, 29, 29, 41, 45, 45, 55, 74, 74, 110, 110, 121, 123, 196, 196, 228, 321, 321, 360], "ζ = 3/8*": [18, 18, 30, 30, 36, 40, 48, 48, 59, 74, 74, 117, 124, 124, 132, 198, 198, 225, 322, 322, 359], "ζ = 3/4*": [24, 24, 35, 38, 38, 43, 51, 51, 64, 80, 80, 104, 126, 126, 140, 201, 201, 213, 324, 324, 358], "ζ = 9/8*": [25, 26, 26, 36, 36, 41, 53, 53, 65, 87, 87, 105, 126, 126, 141, 200, 200, 206, 323, 323, 362], "ζ = 3/2": [16, 16, 18, 38, 38, 46, 51, 51, 64, 91, 91, 115, 136, 136, 143, 196, 196, 206, 319, 319, 364]}}, "density_of_states": {"bin_width_cm-1": 20, "percent_of_modes": [4, 19, 18, 4, 7, 6, 9, 3, 0, 5, 9, 0, 0, 0, 0, 1, 9, 2, 3]}, "mean_frequency_cm-1": 125, "mean_frequency_by_element_cm-1": {"Tl": 44, "As": 170, "S": 191}, "debye_temperature_of_the_mean_frequency_K": 240, "widest_gap_cm-1": 91, "branch_groups": [{"branches": 9, "range_cm-1": [0, 65], "kinetic_energy_percent": {"Tl": 90}}, {"branches": 6, "range_cm-1": [73, 145], "kinetic_energy_percent": {"S": 62, "As": 24, "Tl": 14}}, {"branches": 3, "range_cm-1": [195, 228], "kinetic_energy_percent": {"S": 87, "As": 12}}, {"branches": 2, "range_cm-1": [319, 343], "kinetic_energy_percent": {"S": 67, "As": 33}}, {"branches": 1, "range_cm-1": [355, 364], "kinetic_energy_percent": {"S": 79, "As": 21}}], "zero_point_energy_meV_per_atom": 23.2, "vibrational_free_energy_meV_per_atom": {"50 K": 20, "100 K": 11, "200 K": -22, "298 K": -65, "600 K": -243, "1000 K": -538}, "vibrational_entropy_J_per_K_mol_atoms": {"50 K": 12.5, "100 K": 23.6, "200 K": 38.0, "298 K": 47.3, "600 K": 64.3, "1000 K": 76.9}, "isochoric_heat_capacity_J_per_K_mol_atoms": {"50 K": 13.3, "100 K": 18.7, "200 K": 22.6, "298 K": 23.8, "600 K": 24.6, "1000 K": 24.8}, "isochoric_specific_heat_at_298_K_J_per_g_K": 0.212, "mean_on_site_force_constant_N_per_m": {"Tl": 31, "As": 183, "S": 86}, "rms_displacement_along_one_axis_at_298_K_Å": {"Tl": 0.184, "As": 0.132, "S": 0.162}, "rms_displacement_along_one_axis_at_0_K_Å": {"Tl": 0.048, "As": 0.047, "S": 0.063}, "rms_displacement_by_axis_at_298_K_Å": {"Tl": {"c": 0.218, "perpendicular to c": 0.164}, "As": {"c": 0.121, "perpendicular to c": 0.138}, "S": {"c": 0.202, "perpendicular to c": 0.138}}}, "measured": ["Measured: highest zone-centre phonon 357 cm⁻¹ (powder, 77 K, infrared absorption)."], "ground_state": {"method": "r²SCAN+rVV10", "program": "dft", "energy_above_hull_meV_per_atom": 0, "magnetic_order": "none"}, "notes_on_the_results": {"notes": ["For the interpolation, each force constant, apart from the dipoles' part, which is summed by Ewald's method, is shared among its pair's periodic images, with weights that fall as the seventh power of their distance, and the shares are then adjusted to meet Born and Huang's conditions of rotational invariance and zero stress. That leaves the modes at the superlattice's own wavevectors as they were calculated.", "The zone's boundary is listed only where a wave doubles the cell. The softest mode there has 93% of its kinetic energy on Tl, and moves the atoms mostly along c. Tl moves furthest.", "The dispersion's lines are in the reciprocal axes of the conventional cell, and run from Γ up to the wave that doubles the primitive cell. A point with * is interpolated, which is least sure for the lowest branches, and can make a real mode imaginary, or an imaginary one real. At ζ = 0 the longitudinal modes have their shift for that direction."]}, "run_times": {"this_property": ["r²SCAN+rVV10 single point, 11 runs (7 atoms, 160 k-points): 15 to 29 s each on 4 vCPUs (AMD EPYC), summing to 4.5 min.", "r²SCAN+rVV10 single point, 29 runs (14 atoms, 80 k-points): 9 to 20 s each on 16 vCPUs, summing to 7.1 min.", "r²SCAN DFPT permittivity and Born charges with their ground state (7 atoms, 180 k-points, further k-points of its own for the field's response): 19 s on 16 vCPUs (AMD EPYC).", "phonopy, phonon spectrum and thermal properties from given force constants (7 atoms): 2 s on 4 vCPUs (AMD EPYC).", "phonopy, phonon spectrum and thermal properties from given force constants (7 atoms): 3 s on 1 vCPU (Intel Xeon).", "phonopy, phonon density of states from given force constants (7 atoms): 1 s on 1 vCPU (Intel Xeon).", "phonopy, phonon dispersion from given force constants (7 atoms): 1 s on 1 vCPU (Intel Xeon).", "Together these used 2.3 vCPU-hours."]}}